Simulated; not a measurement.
{"formula": "C6H6Br2", "space_group": "P3_221", "property": "spin–orbit splittings at the band edges", "method": {"name": "r²SCAN with spin–orbit coupling", "program": "dft", "known_error": "In our tests on 11 semiconductors with no atom heavier than tellurium, r²SCAN's split-off energies were typically 5% under the measured ones (in Carrier and Wei, arXiv:cond-mat/0403409), while its gaps are usually too narrow, and its spin splittings have had only one test against measurement (Sakano et al., arXiv:1205.3005)."}, "notes": ["The bands, and so the gap, were made self-consistent with spin–orbit coupling, with no atom moved.", "Coordinates of k are in the reciprocal axes of the conventional cell.", "The remaining notes are on the crystal's structure and ground state.", "In a crystal of molecules, the gap in r²SCAN+rVV10 was typically 35 to 45% narrower than by G₀W₀ in our tests."], "values": {"r²SCAN_gap_without_the_coupling_eV": 2.19, "r²SCAN_gap_with_the_coupling_eV": 2.17, "valence_top_at": "near k = (0.02, 0.42, 0.02)", "conduction_bottom_at": "near k = (0.46, 0, 0.5)", "valence_spin_splitting_meV": 7, "valence_spin_splitting_coefficient_α_eV_Å": 0.12, "conduction_spin_splitting_meV": 2, "conduction_spin_splitting_coefficient_α_eV_Å": "under 0.05"}, "structure": {"cell": {"a": 8.515, "c": 8.484}, "sites": [["C", "3a", 0.1195, 0, "2/3"], ["C", "3a", 0.4472, 0, "2/3"], ["C", "6c", 0.1217, 0.8414, 0.6334], ["C", "6c", 0.159, 0.4446, 0.2987], ["H", "3a", -0.0078, 0, "2/3"], ["H", "3a", 0.5745, 0, "2/3"], ["H", "6c", -0.004, 0.7172, 0.609], ["H", "6c", 0.2835, 0.5703, 0.2745], ["Br", "6c", 0.0453, 0.3904, 0.9669]], "relaxed_in": "r²SCAN+rVV10", "starting_structure": "a measured one from the Crystallography Open Database"}, "ground_state": {"method": "r²SCAN+rVV10", "program": "dft", "energy_above_hull_meV_per_atom": 150, "magnetic_order": "none"}, "notes_on_the_results": {"notes": ["Without the coupling, the conduction edge at L has three levels within 103 meV. With it, the second pair of levels there lies 20 meV higher than the first, and the third 104 meV higher. The closest fit to one threefold level has a split-off energy of 12 meV. That doesn't count as a value, since unrelated levels can fit so small an energy by chance.", "Without the coupling, the valence edge isn't a threefold level that lies clear of the other bands, so it gets no split-off energy.", "Spins at the valence edge: the band's two branches lie 7.5 meV apart. The edge lies 0.066 Å⁻¹ from M, where time reversal makes them meet, and 2.0 meV higher than the band there. Near M they part by 2αk, with a linear coefficient α of 0.12 eV Å roughly along [1 0 3] and next to nothing across it. The edge's offset is partly in a direction with less splitting, and parts the levels only as 0.033 Å⁻¹ would at the largest α. The spins keep mostly to one axis, roughly along [0 0 1]. Their component along it makes up 100% of their squared length, with each direction of k weighted by its splitting squared. The points that are equivalent to it, or nearly, have other axes, and over them all the share is 96%. Rashba's pattern makes up 1% of the spins' squared length, with the same weights.", "Spins at the conduction edge: the band's two branches lie 1.5 meV apart. The edge lies 0.036 Å⁻¹ from L, where time reversal makes them meet, and under 1 meV lower than the band there. Near L they have no splitting that is linear in k, or one with a coefficient under 0.05 eV Å. The fit gives about 0.028, which is too small to be resolved here.", "The remaining notes are on the crystal's structure and ground state.", "Its volume ends 7% smaller than in the measured structure from which it began. The calculation leaves out thermal and zero-point expansion."]}, "run_times": {"this_property": ["r²SCAN single point (42 atoms, 18 k-points): 22 s on 4 vCPUs (Intel Xeon).", "r²SCAN single point (42 atoms, 5×5×5 k-mesh): 21 s on 16 vCPUs (Intel Xeon).", "r²SCAN single point with band energies, 3 runs (42 atoms, 18 k-points): from 11 s (bands at 15 k-points) to 28 s (bands at 50 k-points) on 16 vCPUs (Intel Xeon), summing to 58 s.", "r²SCAN+SOC single point with band energies (42 atoms, 18 k-points, with a search for the band edges over many further k-points): 2.1 min on 16 vCPUs (Intel Xeon).", "Together these used 57 vCPU-minutes."]}}